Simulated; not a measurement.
{"material": "amorphous As₄₁S₅₉", "family": "infrared chalcogenide glasses", "design": {"base": "As", "second": "S", "second_percent": 59, "third": null, "third_percent": 0, "fourth": null, "fourth_percent": 0}, "nominal_atomic_percent": {"As": 41.0, "S": 59.0}, "method": "One cell of this glass, which learned potentials quenched from the melt and DFT then relaxed. One cell's values scatter about the glass's. The melts were cooled under a load, which was chosen to bring six trial glasses near their measured densities. So fast a quench leaves more disorder than a real glass has, and the composition may really crystallise or unmix. VASP then calculated the cells in r²SCAN+rVV10 at one k-point, without spin. A cell counts as relaxed if no force is over 0.15 eV/Å. A learned potential proposes how the ions follow a strain or a field, and directions in which it slides are pinned. That can leave one cell's modulus a fifth too high. The moduli are Voigt's averages, an upper bound. Neighbours are counted within 0.4 Å of the sum of their covalent radii but not across four-membered rings, and their means are over the atoms. The mean bond length averages each kind of bond's median. The formation energy is from the elements' crystals and molecules, whose runs had their own cutoff and k-meshes, with no correction. The electrons' responses are plain r²SCAN's. The spectrum is of independent electrons on a finer mesh, with the empty bands raised by HSE06's shift. Tauc's line is fitted where α is 100,000 to 400,000 per cm. The index is at 1550 nm, from that spectrum alone. The index leaves out the defects' absorption, below the Tauc gap or under 0.25 eV in r²SCAN. A nearly gapless cell's index can be a fifth from the others'.", "check_against_measurements": {"summary": "Against measurements on chalcogenide films and glasses, this method's mean error, and its root-mean-square error in a change, were: density 3% low and 4% (32 cases, and 1 with no value); Young's modulus 14% low and 20% (32 cases); index 7% high and 11% (18 cases); dielectric constant κ 4% high and 24% (8 cases, and 2 with no value); Tauc gap 22% low and 29% (27 cases). Over amorphous materials of all sorts, they were 1% high and 2% for 50 bond lengths, and 1% high and 13% for 53 coordination numbers. Between like materials the Tauc gap did no better than predicting no change. There were too few cases to judge dielectric constant κ. No formation energy or thermal conductivity was compared.", "properties": {"density": {"bar": "met", "least_change_taken_as_resolved": "10%"}, "Young's modulus": {"bar": "missed, with an error in a change of 20%, against a bar of 13% and 44% for predicting no change", "least_change_taken_as_resolved": "22%"}, "refractive index": {"bar": "missed, with an error in a change of 11%, against a bar of 3.5% and 22% for predicting no change", "least_change_taken_as_resolved": "13%"}, "mean bond length": {"bar": "missed, with an error in a change of 2.7% among films, against a bar of 2% and 22% for predicting no change", "least_change_taken_as_resolved": "4%"}, "mean coordination number": {"bar": "missed, with an error in a change of 13% (15% among films), against a bar of 10% and 69% for predicting no change", "least_change_taken_as_resolved": "17%"}}, "failed": {"Tauc gap, between like materials": "an error in a change of 29%, against a bar of 9% and 24% for predicting no change"}}, "atoms_in_the_cell": {"As": 40, "S": 58}, "density_g_per_cm3": 3.211, "youngs_modulus_gpa": 18.405, "mean_coordination": 2.429, "mean_bond_length_angstrom": 2.285, "formation_energy_ev_per_atom": -0.073, "bulk_modulus_gpa": 14.164, "shear_modulus_gpa": 7.17, "failures": [], "structure_from_the_learned_potential": {"cubic_cell_side_angstrom": 13.497, "positions_angstrom": {"As": [[7.333, 9.691, 0.188], [6.208, 13.098, 9.354], [9.356, 7.596, 4.482], [0.375, 8.75, 7.402], [2.671, 4.867, 11.297], [3.677, 4.778, 4.029], [5.338, 12.85, 4.059], [1.961, 7.871, 4.443], [12.833, 12.56, 2.021], [13.081, 5.509, 12.626], [7.018, 3.106, 9.773], [13.153, 12.658, 10.507], [5.923, 6.067, 11.262], [5.39, 9.609, 10.621], [0.951, 1.619, 8.987], [11.314, 8.397, 11.059], [10.584, 2.578, 7.614], [3.79, 13.336, 10.173], [1.791, 0.869, 0.742], [9.049, 4.548, 0.295], [10.851, 1.727, 1.379], [6.586, 7.343, 2.228], [4.795, 12.586, 13.479], [12.14, 8.559, 0.741], [2.281, 4.364, 1.126], [12.429, 9.333, 4.339], [9.81, 3.911, 4.065], [3.201, 0.667, 6.438], [3.066, 4.425, 6.415], [1.821, 8.436, 1.193], [8.123, 13.175, 0.662], [11.592, 5.822, 6.958], [2.294, 10.302, 9.931], [7.088, 3.79, 1.729], [9.841, 11.549, 9.917], [11.194, 12.538, 3.943], [9.165, 5.936, 9.476], [7.589, 11.266, 5.985], [6.542, 8.309, 6.425], [5.518, 1.608, 6.687]], "S": [[0.234, 6.525, 6.826], [8.17, 6.76, 6.241], [12.791, 4.691, 10.499], [11.44, 10.599, 8.588], [2.106, 9.674, 3.074], [12.406, 3.738, 6.808], [9.122, 3.829, 10.306], [1.499, 6.584, 12.203], [9.625, 6.922, 11.477], [4.254, 10.083, 8.735], [11.0, 13.431, 10.185], [5.179, 3.804, 6.906], [12.913, 11.408, 5.007], [11.029, 5.91, 4.641], [1.557, 4.732, 3.263], [0.353, 1.207, 11.138], [3.256, 1.846, 9.322], [10.559, 9.099, 5.661], [0.406, 9.796, 0.014], [6.937, 6.296, 9.224], [7.437, 1.035, 10.629], [11.199, 9.712, 2.46], [8.446, 7.89, 0.977], [3.196, 13.403, 4.317], [9.806, 2.507, 13.066], [5.428, 11.872, 6.136], [5.973, 3.84, 11.673], [3.446, 9.768, 11.839], [6.564, 11.539, 11.0], [0.327, 3.637, 0.218], [0.506, 0.898, 2.624], [3.3, 2.382, 1.517], [5.378, 8.911, 1.11], [11.182, 0.593, 6.739], [3.971, 6.227, 10.054], [4.179, 0.796, 12.138], [9.02, 0.774, 2.437], [7.592, 9.87, 7.766], [5.758, 5.543, 1.12], [8.046, 11.173, 1.77], [1.22, 8.33, 9.467], [2.329, 9.142, 6.287], [10.377, 10.346, 11.822], [6.086, 0.554, 1.154], [1.964, 2.495, 6.027], [10.528, 5.093, 1.813], [7.681, 4.61, 3.755], [0.013, 7.141, 1.856], [8.995, 3.474, 6.368], [7.115, 9.511, 4.556], [1.158, 4.578, 9.59], [10.853, 8.653, 8.833], [6.273, 1.352, 4.581], [4.094, 7.029, 4.208], [11.576, 13.377, 0.297], [11.813, 1.021, 4.798], [2.966, 12.496, 1.314], [0.684, 12.884, 8.486]]}}, "structure_relaxed_by_dft": {"cubic_cell_side_angstrom": 13.593, "positions_angstrom": {"As": [[7.429, 9.926, 0.311], [6.216, 13.231, 9.401], [9.437, 7.639, 4.517], [0.492, 8.679, 7.411], [2.756, 5.013, 11.451], [3.729, 4.757, 3.917], [5.27, 12.948, 4.095], [2.055, 7.858, 4.467], [12.884, 12.662, 2.051], [13.195, 5.607, 12.743], [7.111, 3.126, 9.794], [13.175, 12.782, 10.668], [6.061, 6.118, 11.295], [5.387, 9.747, 10.615], [0.911, 1.626, 9.126], [11.427, 8.462, 11.127], [10.474, 2.561, 7.598], [3.808, 13.435, 10.301], [1.817, 0.812, 0.763], [9.141, 4.62, 0.218], [10.911, 1.779, 1.368], [6.668, 7.406, 2.139], [4.843, 12.678, 0.015], [12.252, 8.626, 0.823], [2.267, 4.365, 1.122], [12.501, 9.42, 4.406], [9.849, 3.968, 3.927], [3.16, 0.702, 6.506], [3.162, 4.486, 6.335], [1.847, 8.54, 1.284], [8.159, 13.282, 0.808], [11.665, 5.881, 7.009], [2.251, 10.355, 10.028], [7.149, 3.863, 1.624], [9.937, 11.559, 9.926], [11.306, 12.664, 4.017], [9.259, 5.969, 9.493], [7.578, 11.251, 5.981], [6.586, 8.251, 6.473], [5.527, 1.592, 6.685]], "S": [[0.254, 6.449, 6.901], [8.266, 6.755, 6.264], [12.926, 4.995, 10.541], [11.61, 10.632, 8.672], [2.15, 9.739, 3.21], [12.372, 3.759, 7.024], [9.214, 3.859, 10.335], [1.525, 6.683, 12.327], [9.826, 6.871, 11.51], [4.208, 10.294, 8.784], [11.013, 13.484, 10.259], [5.188, 3.802, 6.981], [12.988, 11.489, 5.093], [11.113, 5.94, 4.68], [1.569, 4.709, 3.274], [0.246, 1.27, 11.261], [3.238, 1.812, 9.405], [10.61, 9.167, 5.701], [0.431, 9.885, 0.109], [7.031, 6.299, 9.224], [7.486, 1.061, 10.683], [11.27, 9.783, 2.516], [8.541, 8.07, 0.947], [3.126, 13.496, 4.397], [9.923, 2.555, 13.12], [5.441, 11.955, 6.183], [6.086, 3.873, 11.695], [3.465, 9.848, 11.901], [6.591, 11.682, 11.048], [0.343, 3.672, 0.132], [0.49, 0.904, 2.615], [3.301, 2.378, 1.476], [5.462, 9.043, 1.117], [11.329, 0.62, 6.802], [4.053, 6.382, 10.199], [4.253, 0.811, 12.258], [9.07, 0.91, 2.487], [7.57, 9.874, 7.792], [5.833, 5.64, 0.97], [8.112, 11.325, 1.997], [1.256, 8.326, 9.527], [2.564, 8.812, 6.448], [10.428, 10.373, 11.869], [6.101, 0.56, 1.234], [1.949, 2.591, 6.188], [10.54, 5.282, 1.759], [7.696, 4.628, 3.682], [0.035, 7.239, 1.961], [8.989, 3.352, 6.179], [7.09, 9.469, 4.589], [1.171, 4.4, 9.844], [11.007, 8.705, 8.893], [6.185, 1.382, 4.541], [4.147, 7.017, 4.02], [11.602, 13.48, 0.338], [11.976, 1.037, 4.886], [3.024, 12.55, 1.36], [0.643, 12.965, 8.656]]}}, "run_times": ["melt and quench on a learned NEP in LAMMPS, and an anneal on PET-MAD-S 1.6, 6 runs (98 to 102 atoms): 1,375 to 1,909 s each on 4 vCPUs (AMD EPYC).", "r²SCAN+rVV10 relaxation in VASP, 6 runs (98 to 102 atoms): 289 to 2,028 s each on 16 vCPUs (AMD EPYC, Intel Xeon).", "r²SCAN response to a field in VASP, 3 runs (98 to 102 atoms): 1,250 to 2,614 s each on 16 vCPUs (AMD EPYC).", "r²SCAN+rVV10 force constants in VASP, 3 runs (98 to 102 atoms): 585 to 1,014 s each on 16 vCPUs (AMD EPYC).", "r²SCAN+rVV10 elastic constants in VASP, 6 runs (98 to 102 atoms): 643 to 1,261 s each on 16 vCPUs (AMD EPYC, Intel Xeon).", "HSE06 levels in VASP, 4 runs (98 to 102 atoms): 165 to 289 s each on 16 vCPUs (AMD EPYC, Intel Xeon).", "r²SCAN optical spectrum in VASP, 4 runs (98 to 102 atoms): 806 to 880 s each on 16 vCPUs (AMD EPYC).", "r²SCAN response to a field in VASP, with no result: 110 s on 16 vCPUs (AMD EPYC)."]}